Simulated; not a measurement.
{"formula": "Na2CN2", "space_group": "C2/m", "property": "Bader charges", "method": {"name": "r²SCAN, with Bader's analysis of the density", "program": "our DFT code", "known_error": "In our tests on over 100 crystals, our DFT code's and VASP's mean charges of an element differed by 0.01 e in the median, and by about 0.3 e at most, in perchlorates, where our DFT code's match a calculation with all the electrons."}, "notes": ["A Bader charge is not an oxidation state: in a salt it's usually smaller, and in an alloy it also counts how the atoms share the space.", "Our own script averages the atoms' charges, and gives any maximum of the density on a bond between two like atoms of a non-metal or metalloid to those atoms.", "The remaining notes are on the crystal's structure and ground state.", "The gap in r²SCAN is typically 20 to 30% too narrow, by our tests."], "caution": "The crystal's structure or ground state is in some doubt; see the notes after the results.", "structure": {"cell": {"a": 5.016, "b": 4.953, "c": 5.439, "beta": 108.99}, "sites": [["Na", "4i", 0.3224, 0, 0.693], ["C", "2a", 0, 0, 0], ["N", "4i", 0.1625, 0, 0.2259]], "relaxed_in": "r²SCAN", "starting_structure": "a calculated one from the Materials Project"}, "values": {"mean_charges_e": {"Na": 0.87, "C": 1.6, "N": -1.67}, "mean_basin_volumes_Å3": {"Na": 8.7, "C": 6.9, "N": 19.8}}, "ground_state": {"method": "r²SCAN", "program": "our DFT code", "energy_above_hull_meV_per_atom": 0, "magnetic_order": "none"}, "notes_on_the_results": {"notes": ["The remaining notes are on the crystal's structure and ground state.", "Only estimates put some other structures of this formula higher, so one may still be lower. They rest partly on a stored DFT result in ABINIT's r²SCAN, shifted by a fit to the scale of our DFT code's r²SCAN, and partly on a structure that a learned potential relaxed, and DFT didn't."]}, "run_times": {"this_property": ["Our DFT code, r²SCAN single point with Bader charges (5 atoms, 576 k-points): 6 s on 4 vCPUs (AMD EPYC)."]}}